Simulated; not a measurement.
{"formula": "Na3H2At", "space_group": "I4/mmm", "property": "refractive index and optical absorption", "method": {"name": "r²SCAN by independent particles, moved to HSE06's gap, without excitons, local fields, phonons or spin–orbit coupling", "program": "dft", "known_error": "In our tests on 54 crystals with direct gaps over 1.2 eV, it missed the refractive index measured below the gap by 3% on average, while Abbe numbers were about a quarter too high, and absorption near the edge was often only half the measured."}, "notes": ["If p, d or f levels of At form a band edge, spin–orbit coupling mixes them, which can shrink the spread between polarisations.", "The onsets rest on HSE06's gap, which is too narrow in such halides, and leave out excitons, which lower a real edge and so take back part of that error. In our tests on five, that gap lay from 1.5 eV under the measured edge of absorption to 0.3 above it.", "Coordinates of k are in the reciprocal axes of the conventional cell.", "The remaining notes are on the crystal's structure and ground state.", "Nearly all the compounds of At from which the hull is built are copies of like elements' compounds, so a missing competing phase is likelier than usual.", "Spin–orbit coupling, left out unless a result names it, is strong in At. In our r²SCAN tests it raised four astatides' formation energies by 0.2 eV per At atom, lowered KAtF₄'s by as much, and narrowed the astatides' gaps by up to 0.9 eV.", "The gap in r²SCAN is typically 20 to 30% too narrow, by our tests.", "With spin–orbit coupling a gap in r²SCAN is usually too narrow, so it needn't be nearer the real one than the gap without."], "caution": "Some of these results are doubtful; see the notes after them.", "structure": {"cell": {"a": 4.582, "c": 12.063}, "sites": [["Na", "2a", 0, 0, 0], ["Na", "4d", 0, 0.5, 0.25], ["H", "4e", 0, 0, 0.1918], ["At", "2b", 0, 0, 0.5]], "relaxed_in": "r²SCAN", "starting_structure": "a guess, made by putting other elements into another crystal's structure, with its cell estimated from like compounds, by learned potentials and a fit to DFT's volumes"}, "values": {"refractive_index_at_long_wavelengths": 1.86, "electronic_permittivity": 3.46, "refractive_index_at_589_nm": 1.93, "refractive_index_at_589_nm_by_polarisation": {"across c": 1.93, "along c": 1.94}, "birefringence_at_long_wavelengths": 0.006, "birefringence_at_589_nm": 0.011, "abbe_number": 18, "onset_of_direct_absorption_at_1_per_μm_eV": 4.47, "onset_above_band_gap_eV": 0.29, "onset_of_direct_absorption_at_10_per_μm_eV": 4.57, "direct_absorption_at_589_nm_per_μm": 0, "efficiency_of_an_ideal_solar_cell_0.5_μm_thick_by_direct_absorption_percent": 0.0}, "ground_state": {"method": "r²SCAN", "program": "dft", "energy_above_hull_meV_per_atom": 27, "magnetic_order": "none"}, "notes_on_the_results": {"notes": ["Every transition is moved up by 0.29 eV, which makes the least direct gap 4.47 eV, as in HSE06. The band gap in HSE06 is 4.18 eV, and without phonons nothing is absorbed between the two.", "The transition across r²SCAN's least direct gap, at the zone-boundary point k = (0, 0, 1), is allowed: its Kane energy 2|p|²/m is 3.25 eV, as a mean over polarisations (0.00 across c and 9.7 along c).", "Some polarisation reaches 1 per μm at 4.47 eV, and at 4.55 eV all of them do, a spread of 0.08 eV. By axis, it is first reached at 4.55 eV across c and 4.47 eV along c.", "Up to 11 eV, the mean ε₂, smoothed by 0.1 eV, has peaks of 7.0 at 6.1 eV and 6.1 at 7.4 eV.", "Spin–orbit coupling, which is left out, narrows the least direct gap by 0.48 eV, and may move the onsets by as much.", "The remaining notes are on the crystal's structure and ground state.", "The crystal's relaxation began in space group Immm with 6 atoms in the primitive cell, and ended within 0.03 Å of the higher symmetry of space group I4/mmm."]}, "run_times": {"this_property": ["HSE06 single point with band energies (6 atoms, 48 k-points, bands at 5 k-points): 9 s on 16 vCPUs (Intel Xeon).", "r²SCAN single point with independent-particle optics, 2 runs (6 atoms, 144 k-points): 6 s (1 k-point for the optics, 14 empty bands) and 69 s (25 empty bands, k·p interpolation between the k-points) on 4 vCPUs (Intel Xeon).", "Together these used 7.4 vCPU-minutes."]}}